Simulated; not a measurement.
{"formula": "AgInGeTe4", "space_group": "I-4", "property": "electronic permittivity and Born charges", "method": {"name": "HSE06 perturbation theory, with the ions held, on the structure from r²SCAN+rVV10", "program": "dft", "known_error": "In our tests of HSE06 on 19 crystals without moments, the electronic permittivity was typically 2% from the measured one, and at worst 35% too low."}, "notes": ["The indices and the reflectance, at normal incidence, hold well below the gap and above the vibrations, and the polarisability is by Clausius and Mossotti's relation. A single permittivity is a mean over directions, and the single index and the reflectance follow from the mean electronic permittivity. The principal indices are listed lowest first, and the birefringence is their spread.", "Tensors have x along a and y in the plane of a and b, and a Born tensor is that of the atom at its site's listed position, with a row for each direction of the field.", "The structure's stability wasn't tested in HSE06.", "The values leave out spin–orbit coupling.", "The remaining notes are on the crystal's structure and ground state.", "r²SCAN+rVV10 puts Cu's and Ag's filled d levels too high, so such a compound's gap is typically 0.6 to 1.1 eV too narrow, and can close.", "With spin–orbit coupling a gap in r²SCAN+rVV10 is usually too narrow, so it needn't be nearer the real one than the gap without."], "caution": "Some of these results are doubtful; see the notes after them.", "values": {"electronic_permittivity": 10.0, "refractive_index": 3.16, "principal_refractive_indices": [3.157, 3.157, 3.178], "birefringence": 0.021, "reflectance_below_the_gap": 0.27, "electronic_polarisability_Å3_per_formula_unit": 40.2, "electronic_permittivity_tensor": [[9.97, 0, 0], [0, 9.97, 0], [0, 0, 10.1]], "born_charges_e": [{"site": "Ag", "mean": 1.02, "tensor": [[1.08, -0.08, 0], [0.08, 1.08, 0], [0, 0, 0.91]]}, {"site": "In", "mean": 2.87, "tensor": [[2.84, -0.48, 0], [0.48, 2.84, 0], [0, 0, 2.92]]}, {"site": "Ge", "mean": 2.36, "tensor": [[2.2, 0.63, 0], [-0.63, 2.2, 0], [0, 0, 2.67]]}, {"site": "Te", "mean": -1.56, "tensor": [[-1.99, -0.12, -0.35], [-0.08, -1.07, 0.4], [-0.31, 0.56, -1.62]]}]}, "structure": {"cell": {"a": 6.145, "c": 11.901}, "sites": [["Ag", "2a", 0, 0, 0], ["In", "2c", 0, 0.5, 0.25], ["Ge", "2b", 0, 0, 0.5], ["Te", "8g", 0.2054, 0.2677, 0.6329]], "relaxed_in": "r²SCAN+rVV10", "starting_structure": "a guess, made by putting other elements into another crystal's structure, and relaxing or resizing it with learned potentials"}, "ground_state": {"method": "r²SCAN+rVV10", "program": "dft", "energy_above_hull_meV_per_atom": 0, "magnetic_order": "none"}, "notes_on_the_results": {"notes": ["Those differ slightly, which adds to the error of any difference between the runs, and can by itself fail a check.", "The field's k-mesh was a little too coarse. So HSE06's response is corrected by two thirds of the change that r²SCAN shows from that mesh to a converged one, since HSE06's electronic permittivity changed by about that share in our tests. Uncorrected, the mean electronic permittivity is 9.72.", "Where the gap without exact exchange is narrow or closed, as it is here, HSE06's electronic permittivity can be far off."]}, "run_times": {"this_property": ["HSE06 single point (7 atoms, 32 k-points): 14 s on 16 vCPUs (AMD EPYC).", "HSE06 DFPT permittivity and Born charges with their ground state (7 atoms, 32 k-points): 10 min on 16 vCPUs (AMD EPYC).", "HSE06 DFPT permittivity and Born charges with their ground state (7 atoms, 128 k-points): 12 min on 32 vCPUs (AMD EPYC).", "r²SCAN DFPT permittivity and Born charges with their ground state (7 atoms, 32 k-points): 1.9 min on 4 vCPUs (AMD EPYC).", "r²SCAN DFPT permittivity and Born charges with their ground state (7 atoms, 128 k-points): 2.2 min on 16 vCPUs (AMD EPYC).", "r²SCAN DFPT permittivity and Born charges with their ground state (7 atoms, 5×5×5 k-mesh, 7×7×7 k-mesh for the density and further k-points of its own for the field's response): 69 s on 16 vCPUs (AMD EPYC).", "Together these used 10 vCPU-hours."]}}